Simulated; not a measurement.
{"formula": "LiTmSn", "space_group": "P6_3mc", "property": "Bader charges", "method": {"name": "r²SCAN, with Bader's analysis of the density", "program": "our DFT code", "known_error": "In our tests on ten compounds of lanthanides with 4f in the core, our DFT code's charge on the lanthanide was 0.03 to 0.08 e higher than VASP's, and no other element's differed by more."}, "notes": ["A Bader charge is not an oxidation state: in a salt it's usually smaller, and in an alloy it also counts how the atoms share the space.", "Our own script averages the atoms' charges, and gives any maximum of the density on a bond between two like atoms of a non-metal or metalloid to those atoms.", "Electrons between the atoms, as in an electride, count as an atom's unless the density has a maximum there.", "The values leave out spin–orbit coupling.", "The remaining notes are on the crystal's structure and ground state.", "Tm is calculated as trivalent, with its 4f electrons held in the core, so their moment and levels are left out. Its PAW file is pslibrary's, regenerated with an added f projector that was set by agreement with VASP.", "The ground state's values with spin–orbit coupling are our DFT code's without it, plus the changes that VASP finds in r²SCAN, since our DFT code can't add it with our PAW files that hold 4f electrons in the core."], "caution": "The crystal's structure or ground state is in some doubt; see the notes after the results.", "values": {"mean_charges_e": {"Li": 0.84, "Tm": 1.46, "Sn": -2.3}, "mean_basin_volumes_Å3": {"Li": 3.5, "Tm": 18.8, "Sn": 44.4}}, "structure": {"cell": {"a": 9.255, "c": 7.195}, "sites": [["Li", "2b", "1/3", "2/3", 0], ["Li", "6c", 0.1668, 0.8332, 0.384], ["Tm", "2a", 0, 0, 0.1744], ["Tm", "6c", 0.4884, 0.5116, 0.6809], ["Sn", "2b", "1/3", "2/3", 0.4165], ["Sn", "6c", 0.1667, 0.8333, 0.9438]], "relaxed_in": "r²SCAN", "starting_structure": "a calculated one from the Materials Project"}, "ground_state": {"method": "r²SCAN", "program": "our DFT code", "energy_above_hull_meV_per_atom": 0, "magnetic_order_without_4f_moments": "none"}, "notes_on_the_results": {"notes": ["The remaining notes are on the crystal's structure and ground state.", "The ground state's bands, in r²SCAN, touch or overlap only slightly, and that functional can close a real gap."]}, "run_times": {"this_property": ["Our DFT code, r²SCAN single point with Bader charges (24 atoms, 189 k-points): 28 s on 16 vCPUs (AMD EPYC)."]}}